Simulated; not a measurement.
{"material": "amorphous Ta₇₄Zr₂₁Si₅ oxide", "nominal_atomic_percent": {"O": 70.33, "Si": 1.48, "Ta": 21.96, "Zr": 6.23}, "how_its_cells_were_made": "The learned potential PET-MAD-S 1.6 cooled 6 melts of about 100 atoms (starting temperature 3900 to 4400 K) at 85 to 98 K/ps, with its pressure corrected to DFT's, to 45% of their starting temperature, and then to 300 K in a few ps. VASP, in r²SCAN+rVV10 without spin, then relaxed each glass's atoms and volume at 0 K. Springs kept the hot anions from pairing. So fast a quench leaves more disorder than a real glass has, and the composition may really crystallise or unmix.", "cells": 6, "density": {"method": "The volume that VASP's r²SCAN+rVV10 gave after the learned potential's quench.", "known_error": "It was 4% from the measured density (root mean square) in 45 oxide glasses and dense films.", "g_per_cm3": 6.87}, "thermal_conductivity": {"method": "Calculated by the harmonic theory of Allen and Feldman, in r²SCAN+rVV10 without spin, by our plane-wave PAW DFT code. That relaxed each cell's atoms again at its volume, to 0.003 eV/Å, and found its force constants by perturbation theory, at 500 eV and Γ. They were interpolated to 4×4×4 wavevectors, with the long-ranged forces of the Born charges. A mode's diffusivity sums its couplings to the others by the heat flux, and we gave that sum's delta function a Gaussian's standard deviation of 1.1 to 1.2 meV, which is four spacings of the lower half of the modes. The modes have Bose–Einstein statistics, and the structure is frozen at every temperature. Anharmonicity, the long free paths of sound waves, any electrons' heat and a film's interfaces are left out.", "known_error": "It usually reads low, and it failed its check on films. For about 55 bulk oxide glasses at room temperature, it gave a median 0.8 of the measured value, and 0.65 to 1.1 for eight in ten. About a quarter of those were measured as diffusivities, which we multiplied by our own heat capacities. For 19 oxide and nitride films the median was 0.8 too, but that range was 0.5 to 1.6, and it predicted the changes between one laboratory's films no better than assuming none. In–Zn and In–Ga–Zn oxides read 0.45 to 0.75, and no oxide of Hf or Zr could be checked. Other temperatures are nearly unchecked, and the cold values can be much lower still, as Si₃N₄'s was at 100 K.", "numerical_tests": "In tests on three to fourteen oxide cells each, other k-points, a higher cutoff or HSE06 moved the value at 300 K by under 2%. Twice the atoms moved Al₂O₃'s by 2%, and SiO₂'s by −1 ± 8%. VASP's force constants, with our own sum, agreed within 3% in two cells.", "cautions": ["Some of these results are doubtful; see the notes after them."], "at_300_k_w_per_m_k": 0.68, "its_standard_error_over_the_cells": 0.009, "by_cell_at_300_k_w_per_m_k": {"1": 0.643, "2": 0.692, "3": 0.68, "4": 0.67, "5": 0.704, "6": 0.69}, "thermal_diffusivity_at_300_k_mm2_per_s": 0.309, "by_temperature_w_per_m_k": {"100 K": 0.357, "150 K": 0.479, "200 K": 0.566, "250 K": 0.631, "300 K": 0.68, "400 K": 0.744, "500 K": 0.782, "600 K": 0.806}, "notes_on_the_results": {"cautions": ["In cells 1, 3 and 4, some interpolated modes away from Γ are imaginary, and are left out."]}}, "minimum_thermal_conductivity": {"method": "Cahill and Pohl's formula, for comparison, with the speeds of sound from Voigt's averages of VASP's r²SCAN+rVV10 elastic constants. For those a learned potential proposed how the ions follow a strain.", "known_error": "For about 75 oxides and nitrides, the value at 300 K was a median 1.0 times the measured one, and 0.7 to 1.6 for eight in ten. Such cells' Young's moduli average about a fifth under the measured ones, so the speeds are probably a tenth low.", "longitudinal_and_transverse_speeds_km_per_s": [4.09, 2.24], "at_300_k_w_per_m_k": 0.77, "at_high_temperature_w_per_m_k": 0.83}, "thermodynamics": {"method": "Our harmonic sums over the same r²SCAN+rVV10 modes of our DFT code, at constant volume.", "known_error": "They weren't checked against measurements. They leave out anharmonicity, expansion, the glass transition and the configurational entropy.", "heat_capacity_j_per_g_k": {"100 K": 0.137, "150 K": 0.202, "200 K": 0.252, "250 K": 0.291, "300 K": 0.32, "400 K": 0.359, "500 K": 0.382, "600 K": 0.397}, "vibrational_entropy_at_300_k_j_per_k_and_mole_of_atoms": 19.9, "zero_point_energy_mev_per_atom": 72.7}, "vibrations": {"method": "Our sums over the same harmonic r²SCAN+rVV10 modes and Allen–Feldman diffusivities of our DFT code, with the cells pooled. A participation ratio is 1 where all atoms share a mode's energy equally.", "known_error": "They weren't checked against measurements. In four cells of various glasses, VASP's wavenumbers agreed within about 5 cm⁻¹ (root mean square). So small a cell describes the lowest band poorly, and overstates a localised mode's participation ratio.", "columns": ["per cent of the modes", "their mean diffusivity in mm²/s", "per cent of the conductivity at 300 K", "their mean participation ratio at Γ", "per cent of the infrared intensity at Γ, by the Born charges of every cell"], "by_wavenumber_per_cm": {"0 to 100": [10.5, 0.532, 24.4, 0.25, 0.7], "100 to 200": [17.5, 0.338, 24.9, 0.35, 3.9], "200 to 300": [16.2, 0.286, 18.2, 0.39, 11.5], "300 to 400": [13.6, 0.262, 12.6, 0.35, 15.2], "400 to 500": [12.0, 0.205, 7.5, 0.26, 12.9], "500 to 600": [8.2, 0.173, 3.6, 0.18, 14.2], "600 to 700": [8.5, 0.226, 4.0, 0.2, 22.8], "700 to 800": [4.4, 0.28, 2.0, 0.2, 9.1], "800 to 900": [4.2, 0.356, 1.9, 0.19, 5.2], "900 to 1000": [3.8, 0.183, 0.7, 0.13, 2.8], "1000 to 1100": [1.1, 0.092, 0.1, 0.05, 1.8]}}, "dielectric_response": {"method": "Perturbation theory in r²SCAN+rVV10 by our DFT code, on a shifted 2×2×2 mesh, with the ions' part from the harmonic modes at Γ. One soft mode can dominate that part in a cell, so these are medians over every cell.", "known_error": "These weren't themselves checked against measurements. In 356 oxide cells both constants were a median 2% above those of a method in VASP, whose static constant erred by about 25% against measured oxides. That one was 1.6 to 1.8 times too high for five of nine films with much La or Zr, and only 0.4 to 0.6 of the four highest measured constants, those of Nb₂O₅, SrTa₂O₆, LaLuO₃ and a bismuth borate.", "electronic_dielectric_constant": 4.23, "static_dielectric_constant": 18.8, "mean_born_charges_e": {"O": -2.44, "Si": 4.21, "Ta": 6.02, "Zr": 5.34}}, "run_times": ["r²SCAN+rVV10 relaxation, perturbation theory with a field and Allen–Feldman sums in our DFT code, 6 runs (98 to 101 atoms): 500 to 661 s each on 16 vCPUs (AMD EPYC)."]}